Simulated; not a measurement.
{"material": "amorphous HfO₂", "defect": "Se in place of Hf", "method": "These results are calculated by density functional theory, in the hybrid HSE06 unless a key names another functional. The film is modelled by 6 periodic cells, with no surface, which were chosen from 12 for a low energy and a wide gap. First the learned potential PET-MAD-S 1.6 quenched them from the melt at about 70 K/ps, with springs to keep hot anions from pairing. r²SCAN then aged each by keeping whichever of over 100 local disturbances lowered it, and r²SCAN+rVV10 relaxed it to zero stress. Plain r²SCAN then relaxed its atoms once more. Each site is a random Hf atom of a cell. The film only relaxes about the defect, and isn't melted or annealed with it, so an impurity that was there during growth may be bonded otherwise. Our plane-wave PAW DFT code relaxed each charge at fixed volume and spin, first in r²SCAN (500 eV) from distorted starts and from the neighbouring charges' structures, and then in HSE06 (450 eV) from the best of those, at Γ. Spin–orbit coupling and zero-point motion are left out. Charged cells have Kumagai and Oba's correction, and vertical levels that of Gake et al., both in our own code, with the film's dielectric constants from perturbation theory in r²SCAN, at Γ in one to three of its cells.", "known_error": "In our tests, mostly on vacancies, H and main-group guests in oxides and nitrides, a site's thermodynamic level in HSE06 moved by 0.05 eV in VASP at the same structures (root mean square), by 0.2 in a cell four times as large, and by 0.2 with 60% more starts, which moved a mean of six sites by 0.1. Most hardly moved, and a few by 1 eV or more. Those starts moved HSE06's vertical levels by 0.4 eV, and formation energies in both HSE06 and r²SCAN by 0.2, apart from two sites in Si₃N₄. Where we compared them, HSE06's gaps of such cells lay from about 1.5 eV under measured ones (SiO₂ and AlN) to about 1 over (Nb₂O₅), so whether a level near an edge is in a real film's gap isn't settled.", "check_against_measurements": "In HSE06, eleven vertical levels in amorphous oxides were 0.9 eV from measured absorption, photoemission and detrapping energies (root mean square), which misses our bar of 0.6, though an absorption also has the attraction that these leave out. The error in a change was 1.2 eV, against 2.1 for predicting none. HSE06's thermodynamic levels in two silicate glasses failed against redox potentials in melts: under 80% of pairs were in order, and changes were worse than predicting none. A melt compensates each charge and these cells don't, and the errors follow the defect's charge, by about 1 eV for each unit.", "definitions": "A level is the Fermi level at which two relaxed charges are equal in energy, whatever barrier lies between them. A vertical level keeps the atoms of its first charge, and has no attraction between electron and hole. Each method's edges are its own highest filled and lowest empty levels of the same cell with nothing added. They can be tail states, and they and the film's own traps can lie on the miscoordinated atoms that a fast quench leaves. U is the level at which a charge gains an electron less that at which it loses one. It is given only at sites where every carrier is on or beside the defect, and the spin on the Se changes in both steps with no bond between anions made or broken, so its mean needn't be the difference of the mean levels. A carrier counts as spread if under about half of it lies in a sphere of 15 atoms' volume. So small a cell can't hold a shallow, hydrogen-like state. A state with no unpaired electron is spin-restricted. Each method has its own state of each charge, which is the lowest that it found, except that one with a spread carrier has to be 0.7 eV lower to count, and one with a carrier trapped elsewhere 0.5 eV. Charges that weren't tried can be lower, as the film itself can trap further carriers. A bond is any contact within 0.45 Å of the covalent radii's sum that no third atom bridges at over 80°. Formation energies have the Fermi level at the method's own valence edge, and exchange atoms with trigonal Se and hcp Hf. They leave out what the glass itself gained, where undoing the defect shows a gain. If the Se held all the change, its formal valence would be the charge plus 4. An atom's spin or share is that in its Voronoi cell.", "charges_tried": ["+2", "+1", "0", "−1"], "site": "6 of 6", "place_angstrom": [6.71, 10.39, 2.45], "bonds_of_the_Hf_that_was_there_in_r2scan": "O at 2.09, O at 2.09, O at 2.10, O at 2.12, O at 2.22, O at 2.24, O at 2.26 Å", "the_host_cells_atoms_by_number_of_bonds_in_r2scan": {"Hf": {"5": 1, "6": 12, "7": 19, "8": 4}, "O": {"2": 3, "3": 42, "4": 25, "5": 2}}, "structure_before_relaxing_made_from_the_r2scan_host": {"lattice_angstrom": [[11.318, 0.218, -0.187], [0.216, 10.967, -0.018], [-0.187, -0.018, 10.689]], "positions_angstrom": {"Hf1": [10.1, 7.27, 6.88], "Hf2": [10.08, 7.34, -0.16], "Hf3": [4.22, 4.71, 1.27], "Hf4": [3.18, 8.56, 7.41], "Hf5": [4.3, 5.72, 5.97], "Hf6": [0.74, 1.91, 9.26], "Hf7": [3.31, 7.65, 10.53], "Hf8": [9.92, 6.94, 3.65], "Hf9": [4.31, 1.42, 3.61], "Hf10": [8.03, 4.73, 6.18], "Hf11": [7.99, 10.23, 10.1], "Hf12": [1.18, 5.61, 9.34], "Hf13": [7.8, 1.91, 4.42], "Hf14": [5.63, 3.45, 8.88], "Hf15": [8.94, 9.8, 5.06], "Hf16": [10.22, 3.78, 3.94], "Hf17": [-0.33, 9.79, 8.67], "Hf18": [8.78, 4.35, 9.51], "Hf19": [6.57, 7.14, 8.35], "Hf20": [2.04, 3.28, 3.38], "Hf21": [1.45, 6.5, 2.17], "Hf22": [1.15, 5.49, 5.66], "Hf23": [7.9, 4.55, 2.11], "Hf24": [3.75, 8.6, 3.21], "Hf25": [6.62, 7.55, 4.53], "Hf26": [10.22, 2.08, 1.03], "Hf27": [1.9, 0.21, 1.03], "Hf28": [3.78, 1.9, 6.77], "Hf29": [4.54, -0.04, 9.56], "Hf30": [0.54, 1.5, 5.99], "Hf31": [6.94, 7.34, 1.05], "Hf32": [6.18, 10.42, 6.59], "Hf33": [1.08, 9.06, 5.13], "Hf34": [10.05, 9.96, 1.89], "Hf35": [8.76, 1.84, 7.6], "O36": [9.69, 5.17, 2.56], "O37": [3.11, 9.21, 5.15], "O38": [9.78, 5.43, 5.28], "O39": [1.72, 8.12, 3.36], "O40": [7.88, 0.41, 6.14], "O41": [3.01, 9.28, 1.21], "O42": [3.91, 9.16, 9.28], "O43": [-0.02, 0.03, 1.91], "O44": [1.46, 3.71, 9.03], "O45": [4.67, 6.93, 7.61], "O46": [5.22, 1.12, 5.49], "O47": [6.82, 5.11, 8.75], "O48": [8.09, 9.11, 1.48], "O49": [5.84, 8.35, 2.53], "O50": [0.67, 3.43, 5.29], "O51": [7.43, 2.56, 8.99], "O52": [6.85, 9.63, 4.55], "O53": [2.89, 4.73, 4.82], "O54": [10.83, 1.2, 7.48], "O55": [6.56, 8.44, 6.69], "O56": [8.64, 3.49, 0.59], "O57": [6.64, 10.46, 8.54], "O58": [4.18, 3.32, 2.84], "O59": [8.41, 6.46, 7.53], "O60": [6.31, 1.42, 3.07], "O61": [10.65, 7.96, 8.67], "O62": [4.65, 7.15, 4.48], "O63": [10.56, 7.67, 1.81], "O64": [8.84, 0.55, 0.82], "O65": [4.28, 10.51, 7.26], "O66": [7.81, 4.04, 4.18], "O67": [8.43, 6.07, 0.42], "O68": [6.09, 5.48, 1.71], "O69": [6.28, 10.68, 0.41], "O70": [13.85, 1.58, 2.38], "O71": [8.97, 2.56, 2.78], "O72": [8.68, 7.77, 5.19], "O73": [9.27, 3.87, 7.57], "O74": [4.69, 10.48, 3.01], "O75": [0.48, 5.53, 3.71], "O76": [0.31, 5.68, 7.47], "O77": [3.1, 5.57, 10.33], "O78": [8.67, 10.98, 3.39], "O79": [-0.68, 5.29, -0.74], "O80": [1.95, 1.55, 7.47], "O81": [4.43, 3.86, 7.11], "O82": [10.03, 2.55, 9.59], "O83": [2.17, 4.61, 1.87], "O84": [4.95, 3.51, 10.67], "O85": [4.87, 1.65, 8.45], "O86": [10.4, 9.15, 3.78], "O87": [9.76, 2.22, 5.3], "O88": [2.78, 1.97, 4.98], "O89": [3.51, 6.84, 1.9], "O90": [2.57, 6.8, 6.28], "O91": [0.65, 10.94, 4.84], "O92": [10.21, 9.42, -0.15], "O93": [1.0, 6.91, 0.3], "O94": [5.38, 7.29, 10.3], "O95": [8.98, 0.03, 8.69], "O96": [7.32, 2.83, 6.29], "O97": [11.37, 7.46, 5.24], "O98": [12.01, 2.19, 11.05], "O99": [2.2, 7.41, 8.86], "O100": [10.13, 9.39, 6.61], "O101": [0.15, 2.76, 2.81], "O102": [7.8, 8.15, 9.74], "O103": [3.03, 0.9, 10.38], "O104": [7.86, 6.76, 3.06], "O105": [1.33, 9.34, 7.2], "O106": [0.72, -0.22, 9.83], "O107": [6.39, 5.84, 5.77], "Se108": [6.71, 10.39, 2.45]}}, "gap_in_hse06_ev": 5.61, "gap_in_r2scan_ev": 4.49, "levels": [{"charges": "+2/+1", "above_valence_edge_in_hse06_ev": 1.77, "below_conduction_edge_in_hse06_ev": 3.85, "above_valence_edge_in_r2scan_ev": 0.74, "notes_on_hse06": ["Here a carrier lies mainly on the film's atoms beyond the defect's first neighbours at charge +2 and +1, in a trap that the film has anyway or that the defect made."]}, {"charges": "+1/0", "above_valence_edge_in_hse06_ev": 0.92, "below_conduction_edge_in_hse06_ev": 4.69, "above_valence_edge_in_r2scan_ev": 0.32, "notes_on_hse06": ["Here a carrier lies mainly on the film's atoms beyond the defect's first neighbours at charge +1, in a trap that the film has anyway or that the defect made."]}, {"charges": "0/−1", "above_valence_edge_in_hse06_ev": 3.39, "below_conduction_edge_in_hse06_ev": 2.22, "above_valence_edge_in_r2scan_ev": 2.45}, {"charges": "+2/0", "above_valence_edge_in_hse06_ev": 1.34, "below_conduction_edge_in_hse06_ev": 4.27, "above_valence_edge_in_r2scan_ev": 0.53, "notes_on_hse06": ["Here a carrier lies mainly on the film's atoms beyond the defect's first neighbours at charge +2, in a trap that the film has anyway or that the defect made."]}], "vertical_levels": [{"from_charge": "0", "to_charge": "−1", "above_valence_edge_in_hse06_ev": 5.57, "below_conduction_edge_in_hse06_ev": 0.04}, {"from_charge": "−1", "to_charge": "0", "above_valence_edge_in_hse06_ev": 0.92, "below_conduction_edge_in_hse06_ev": 4.69}], "states_in_hse06": [{"charge": "+2", "unpaired_electrons": 0, "carriers": "some trapped elsewhere in the film", "lowest_of_the_charges_tried_at_fermi_levels": "below 1.34 eV", "formation_energy_in_r2scan_ev": 8.56, "correction_included_in_hse06_ev": 0.02, "bonds_of_the_added_Se": "O at 1.72, O at 1.76, O at 1.91, O at 1.96 Å", "new_bonds_between_anions": ["O82–O98 at 1.47 Å"], "trapped_pairs": [{"what": "two holes, in a new bond", "mainly_on": [{"atom": "O82", "from_the_added_atom_angstrom": 6.4, "bonds": "O at 1.47, Hf at 2.15, Hf at 2.20, Hf at 2.75 Å"}, {"atom": "O98", "from_the_added_atom_angstrom": 6.5, "bonds": "O at 1.47, Hf at 2.15, Hf at 2.17, Hf at 2.60 Å"}]}], "unpaired_electrons_tried_in_either_method": [0], "starts": {"HSE06": 3, "r²SCAN": 12}, "largest_force_ev_per_angstrom": 0.042, "relaxed_positions_of_atoms_that_moved_over_0.15_angstrom": {"Hf2": [10.35, 7.36, -0.14], "Hf3": [4.26, 4.84, 1.2], "Hf6": [1.18, 1.77, 9.09], "Hf8": [9.78, 6.88, 3.65], "Hf9": [4.44, 1.59, 3.37], "Hf10": [8.04, 4.68, 6.4], "Hf13": [7.67, 1.84, 4.58], "Hf14": [5.78, 3.33, 8.89], "Hf17": [-0.25, 9.84, 8.54], "Hf18": [8.8, 4.53, 9.6], "Hf23": [7.54, 3.95, 2.31], "Hf25": [6.71, 7.58, 4.77], "Hf26": [10.13, 2.12, 1.24], "Hf28": [3.89, 2.04, 6.54], "Hf29": [4.43, -0.03, 9.37], "Hf34": [9.84, 10.11, 1.97], "O36": [9.18, 5.13, 2.74], "O44": [1.62, 3.64, 8.88], "O46": [5.4, 1.17, 5.32], "O47": [6.88, 5.01, 8.62], "O48": [7.87, 9.28, 1.41], "O49": [5.62, 8.59, 2.06], "O51": [7.58, 2.48, 9.18], "O53": [2.85, 4.82, 4.71], "O55": [6.64, 8.48, 6.86], "O57": [6.59, 10.77, 8.57], "O58": [4.12, 3.47, 2.69], "O59": [8.51, 6.44, 7.7], "O60": [6.39, 2.21, 3.0], "O62": [4.76, 7.22, 4.4], "O63": [10.65, 7.38, 1.85], "O64": [8.74, 0.65, 0.85], "O66": [7.8, 3.94, 4.44], "O67": [8.55, 6.31, 0.05], "O68": [6.23, 5.45, 1.83], "O69": [6.03, 10.71, 0.43], "O70": [13.87, 1.72, 2.11], "O71": [8.97, 2.49, 2.92], "O73": [9.34, 3.78, 7.79], "O74": [4.58, 10.57, 2.88], "O75": [0.34, 5.36, 3.68], "O78": [8.77, 11.12, 3.57], "O79": [-0.52, 5.24, -0.7], "O80": [2.05, 1.54, 7.2], "O81": [4.5, 3.92, 6.95], "O82": [10.62, 2.5, 9.92], "O84": [5.15, 3.6, 10.68], "O85": [4.68, 1.75, 8.38], "O86": [10.28, 9.07, 3.68], "O87": [9.69, 2.28, 5.45], "O88": [3.01, 2.09, 4.72], "O92": [9.97, 9.35, 0.05], "O93": [1.15, 6.97, 0.28], "O94": [5.3, 6.99, 10.4], "O96": [7.26, 2.79, 6.58], "O98": [11.75, 2.53, 10.86], "O100": [10.27, 9.42, 6.48], "O102": [7.33, 8.39, 9.71], "O103": [2.81, 0.93, 10.16], "O104": [7.78, 7.27, 3.07], "Se108": [6.32, 10.17, 2.08]}}, {"charge": "+1", "unpaired_electrons": 1, "carriers": "some trapped elsewhere in the film", "formation_energy_in_r2scan_ev": 9.3, "correction_included_in_hse06_ev": -0.07, "bonds_of_the_added_Se": "O at 1.72, O at 1.76, O at 1.87, O at 1.99 Å", "atoms_with_most_spin": [{"atom": "O98", "spin": 0.56, "from_the_added_atom_angstrom": 6.3, "bonds": "Hf at 2.07, Hf at 2.14, Hf at 2.30 Å"}, {"atom": "O82", "spin": 0.37, "from_the_added_atom_angstrom": 6.3, "bonds": "Hf at 2.12, Hf at 2.30, Hf at 2.33, Hf at 2.63 Å"}], "other_minima": [{"uncorrected_energy_over_this_in_hse06_ev": 1.45, "unpaired_electrons": 1}], "unpaired_electrons_tried_in_either_method": [1], "starts": {"HSE06": 3, "r²SCAN": 19}, "largest_force_ev_per_angstrom": 0.02, "relaxed_positions_of_atoms_that_moved_over_0.15_angstrom": {"Hf2": [10.33, 7.34, -0.13], "Hf6": [1.03, 1.81, 9.18], "Hf8": [9.77, 6.87, 3.65], "Hf9": [4.45, 1.57, 3.42], "Hf10": [8.03, 4.68, 6.4], "Hf13": [7.7, 1.83, 4.61], "Hf14": [5.77, 3.36, 8.89], "Hf17": [-0.24, 9.83, 8.52], "Hf18": [8.88, 4.42, 9.62], "Hf23": [7.53, 3.92, 2.32], "Hf25": [6.7, 7.58, 4.77], "Hf28": [3.86, 1.98, 6.6], "Hf29": [4.4, -0.03, 9.38], "Hf31": [7.02, 7.22, 1.01], "Hf34": [9.83, 10.15, 1.98], "O36": [9.17, 5.13, 2.75], "O44": [1.58, 3.65, 8.91], "O46": [5.4, 1.15, 5.35], "O47": [6.92, 4.99, 8.59], "O48": [7.85, 9.28, 1.42], "O49": [5.61, 8.58, 2.06], "O51": [7.54, 2.47, 9.18], "O52": [6.83, 9.6, 4.69], "O53": [2.85, 4.81, 4.69], "O55": [6.59, 8.47, 6.86], "O57": [6.58, 10.75, 8.59], "O58": [4.13, 3.45, 2.69], "O60": [6.4, 2.18, 3.04], "O63": [10.66, 7.33, 1.85], "O66": [7.81, 3.92, 4.45], "O67": [8.56, 6.27, 0.05], "O68": [6.23, 5.44, 1.85], "O69": [6.02, 10.71, 0.44], "O70": [13.88, 1.69, 2.17], "O71": [8.99, 2.48, 2.91], "O73": [9.34, 3.81, 7.73], "O74": [4.58, 10.55, 2.94], "O75": [0.34, 5.36, 3.68], "O78": [8.76, 11.12, 3.58], "O79": [-0.5, 5.24, -0.69], "O80": [2.01, 1.56, 7.26], "O81": [4.49, 3.89, 6.96], "O82": [10.25, 2.55, 9.76], "O84": [5.14, 3.63, 10.68], "O85": [4.7, 1.75, 8.42], "O86": [10.27, 9.07, 3.67], "O88": [3.02, 2.1, 4.76], "O92": [9.95, 9.32, 0.09], "O93": [1.15, 6.97, 0.28], "O94": [5.31, 6.97, 10.41], "O96": [7.29, 2.77, 6.58], "O98": [11.95, 2.35, 11.0], "O100": [10.3, 9.4, 6.45], "O102": [7.34, 8.37, 9.72], "O103": [2.78, 0.9, 10.14], "O104": [7.78, 7.27, 3.07], "O106": [0.6, -0.27, 9.93], "Se108": [6.33, 10.15, 2.08]}}, {"charge": "0", "unpaired_electrons": 0, "carriers": "on or beside the defect", "lowest_of_the_charges_tried_at_fermi_levels": "above 1.34 eV and below 3.39 eV", "formation_energy_in_r2scan_ev": 9.63, "bonds_of_the_added_Se": "O at 1.72, O at 1.73, O at 1.74 Å", "unpaired_electrons_tried_in_either_method": [0, 2], "starts": {"HSE06": 3, "r²SCAN": 21}, "largest_force_ev_per_angstrom": 0.013, "relaxed_positions_of_atoms_that_moved_over_0.15_angstrom": {"Hf2": [9.96, 7.47, -0.28], "Hf8": [9.74, 6.9, 3.62], "Hf9": [4.45, 1.61, 3.52], "Hf10": [8.01, 4.67, 6.33], "Hf13": [7.79, 1.81, 4.57], "Hf21": [1.28, 6.47, 2.13], "Hf23": [7.51, 3.86, 2.27], "Hf25": [6.65, 7.61, 4.85], "Hf29": [4.43, -0.04, 9.43], "Hf31": [6.99, 7.1, 1.18], "Hf34": [9.9, 10.04, 1.91], "O36": [9.1, 5.16, 2.67], "O37": [3.06, 9.29, 5.01], "O47": [6.85, 5.0, 8.52], "O48": [8.15, 8.94, 1.17], "O49": [5.65, 8.55, 2.09], "O52": [6.82, 9.63, 4.72], "O53": [2.82, 4.84, 4.69], "O55": [6.55, 8.46, 6.87], "O57": [6.6, 10.64, 8.61], "O58": [4.08, 3.42, 2.74], "O60": [6.4, 2.13, 3.04], "O63": [10.54, 7.43, 1.73], "O66": [7.82, 3.91, 4.37], "O67": [8.32, 6.18, -0.02], "O68": [6.13, 5.38, 1.91], "O69": [6.14, 10.57, 0.43], "O74": [4.81, 10.64, 2.78], "O75": [0.24, 5.42, 3.63], "O78": [8.81, 11.08, 3.56], "O80": [1.93, 1.66, 7.37], "O84": [5.12, 3.63, 10.74], "O86": [10.31, 9.05, 3.69], "O88": [2.98, 2.15, 4.86], "O93": [1.24, 7.06, 0.27], "O96": [7.3, 2.76, 6.5], "O102": [8.0, 8.33, 9.35], "O104": [7.72, 7.25, 3.16], "Se108": [6.32, 10.13, 2.09]}}, {"charge": "−1", "unpaired_electrons": 1, "carriers": "on or beside the defect", "lowest_of_the_charges_tried_at_fermi_levels": "above 3.39 eV", "formation_energy_in_r2scan_ev": 12.08, "correction_included_in_hse06_ev": 0.21, "bonds_of_the_added_Se": "O at 1.73, O at 1.77, O at 2.14 Å", "atoms_with_most_spin": [{"atom": "Se108", "spin": 0.55}, {"atom": "O74", "spin": 0.2, "from_the_added_atom_angstrom": 2.1, "bonds": "Hf at 2.04, Hf at 2.07, Se at 2.14 Å"}], "other_minima": [{"uncorrected_energy_over_this_in_hse06_ev": 0.31, "unpaired_electrons": 1}], "unpaired_electrons_tried_in_either_method": [1], "starts": {"HSE06": 2, "r²SCAN": 15}, "largest_force_ev_per_angstrom": 0.028, "relaxed_positions_of_atoms_that_moved_over_0.15_angstrom": {"Hf2": [9.93, 7.53, -0.24], "Hf3": [4.2, 4.86, 1.38], "Hf8": [9.74, 6.91, 3.62], "Hf14": [5.65, 3.45, 9.13], "Hf16": [10.07, 3.88, 3.82], "Hf19": [6.62, 7.07, 8.48], "Hf23": [7.39, 3.83, 2.16], "Hf25": [6.66, 7.64, 4.9], "Hf30": [0.4, 1.56, 5.95], "Hf31": [7.0, 7.18, 1.23], "Hf33": [0.99, 9.03, 5.25], "Hf34": [9.91, 10.07, 1.92], "O36": [9.04, 5.22, 2.64], "O37": [3.02, 9.1, 5.28], "O46": [5.37, 1.2, 5.44], "O47": [6.79, 5.0, 8.58], "O48": [8.37, 8.81, 1.04], "O49": [5.58, 8.67, 1.99], "O50": [0.66, 3.42, 5.14], "O52": [6.89, 9.66, 4.75], "O53": [2.82, 4.84, 4.68], "O55": [6.49, 8.49, 6.9], "O57": [6.66, 10.78, 8.53], "O58": [4.06, 3.37, 2.75], "O59": [8.49, 6.34, 7.62], "O60": [6.36, 2.08, 3.02], "O63": [10.6, 7.43, 1.73], "O65": [4.32, 10.68, 7.26], "O66": [7.75, 3.91, 4.3], "O67": [8.26, 6.25, -0.06], "O68": [6.13, 5.52, 2.05], "O69": [6.31, 10.44, 0.23], "O72": [8.73, 7.77, 5.37], "O74": [4.52, 10.44, 3.38], "O75": [0.23, 5.45, 3.64], "O77": [3.29, 5.51, 10.32], "O78": [8.85, 11.09, 3.53], "O79": [-0.64, 5.41, -0.62], "O80": [1.9, 1.73, 7.36], "O84": [5.46, 3.66, 11.07], "O85": [4.56, 1.86, 8.65], "O86": [10.31, 9.05, 3.7], "O88": [2.98, 2.13, 4.91], "O92": [10.41, 9.54, -0.19], "O93": [1.35, 7.02, 0.29], "O96": [7.33, 2.75, 6.45], "O99": [2.31, 7.31, 8.82], "O100": [10.3, 9.4, 6.55], "O101": [0.04, 2.89, 2.67], "O102": [8.07, 8.38, 9.21], "O103": [3.36, 0.74, 10.78], "O104": [7.73, 7.4, 3.19], "O106": [0.91, -0.11, 9.72], "Se108": [6.14, 10.31, 1.98]}}]}